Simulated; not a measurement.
{"reaction": "Sr(thd)2 → Sr(thd) + thd", "what": "Loss of thd from bis(2,2,6,6-tetramethyl-3,5-heptanedionato)strontium as a radical, in the gas", "ligands": {"thd": "2,2,6,6-tetramethyl-3,5-heptanedionato"}, "about": "Each species is calculated as one uncharged molecule in vacuum, in its lowest form found, whatever its form in a real solid, liquid or vapour. Molecules are chosen to fill series, and some have never been made.", "series": ["Loss of thd from M(thd)2 as a radical, in the gas", "Loss of X from SrX2 as a radical, in the gas"], "method": {"program": "The DFT code, in Gaussian basis sets, with all electrons and scalar relativity (X2C).", "structures": "Shapes, conformers and spins were searched with the learned potential OrbMol-v2. The lowest few of each spin were then relaxed in PBE0-D3(BJ), which also gave the harmonic vibrations. That used x2c-TZVPPall on C and H, and the energies' basis on other atoms.", "energies": "Single points on those structures, each with a search for lower electronic states, in x2c-TZVPPall (quadruple zeta from K on) with added diffuse functions, and with no counterpoise correction. Open shells are unrestricted, and so is a singlet where that lowers it. Each species has the spin that is lowest in ωB97M-V, which is the main method. ωB97M(2) is a double hybrid.", "thermal_terms": "An ideal gas at 1 bar, of rigid rotors with PBE0-D3(BJ)'s unscaled harmonic vibrations. The entropy of modes under about 100 cm⁻¹ is damped by Grimme's formula. Only one conformer counts, so entropies and free energies of floppy molecules are rough. All the methods share these terms, and the spin–orbit shift.", "charges_and_bond_orders": "Intrinsic charges and spin populations come from the DFT code's own form of intrinsic atomic orbitals, and bond orders are Wiberg–Mayer indices in similar orbitals.", "spin_orbit_coupling": "Its shift is that of self-consistent two-component PBE0, in a triple-zeta basis with spin–orbit core potentials on heavy atoms. A light degenerate radical has its first-order lowering instead, and a free F, Cl or Br atom has its hydride's shift plus that lowering (an atom's from the DFT code's built-in PBE atom)."}, "check_against_measurements": "This reaction counts as unchecked, as the check had too few cases like it. On 36 measured main-group bond enthalpies (nearly all to H, halogens or alkyls, and none of them to Ga or In), ωB97M-V is off by a mean of 10 kJ/mol (3.1%), and passes the marks that were set beforehand.", "check_of_the_search": "Of 139 random reactions that were searched again, with 2.5 times the effort and other random starts, 0 of 263 species and 2 of 32 saddles came out over 4 kJ/mol lower. The largest fall in a barrier was 41 kJ/mol (13%). The reaction enthalpies moved by a mean of 0.1 kJ/mol (0.04%). That leaves out 1 whose repeat hadn't ended.", "products_less_reactants": {"enthalpy_at_298_K_kJ_per_mol": {"ωB97M-V": 502.3, "PBE0-D3(BJ)": 483.8, "r²SCAN-D4": 484.0, "ωB97M(2)": 491.4}, "agreement": "The 4 values agree on its sign. They span 18 kJ/mol, or 4% of ωB97M-V's.", "its_parts_kJ_per_mol": {"ωB97M-V electronic energy": 510.7, "spin–orbit shift": 0.0, "PBE0-D3(BJ) zero-point energy": -7.7, "heating to 298 K": -0.7}, "PBE0-D3(BJ)_entropy_at_298_K_J_per_mol_K": 221, "ωB97M-V_Gibbs_energy_at_1_bar_kJ_per_mol": {"298 K": 436, "500 K": 388, "700 K": 340}, "D3(BJ)_dispersion's_part_of_PBE0's_value_kJ_per_mol": 9.2}, "the_broken_bond_in_PBE0-D3(BJ)": {"ligand": "thd", "binds": "by 2 of its 2 possible donor atoms", "distances_Å": {"Sr–O": [2.367, 2.369]}, "sum_of_those_bonds'_orders": 0.28, "ligand's_intrinsic_charge_e": -0.92, "ligand's_Bader_charge_e": -0.85, "electronic_energy_to_part_the_unrelaxed_fragments_kJ_per_mol": 533, "their_relaxation_afterwards_kJ_per_mol": {"the rest": -2, "the ligand": -41}}, "ceilings_on_the_rate": {"method": "A rough ceiling, as no path was searched: the equilibrium constant, times the rate at which the two products would rejoin if every collision of hard spheres 5 Å across did so, and at most kT/h. A barrier to rejoining, a change of spin or the need to line up makes the real rate lower, perhaps by powers of ten. It's the forward rate alone, in the high-pressure limit, so a small molecule at a reactor's pressure can be far slower, and a surface far faster. The rates aren't checked against measurements, and an error of 10 kJ/mol changes one 8-fold at 300 °C. The methods share their entropies, whose error can be tenfold too, and isn't in the spread.", "200 °C": {"log10_of_the_rate_per_s": {"ωB97M-V": -34.0, "PBE0-D3(BJ)": -32.0, "r²SCAN-D4": -32.0, "ωB97M(2)": -32.8}, "spread_across_methods_in_powers_of_ten": 2.0, "in_ωB97M-V": {"set_by": "the products' parting", "ΔH_kJ_per_mol": 500, "log10_of_the_prefactor_of_exp(−ΔH/RT)_per_s": 21.2}}, "300 °C": {"log10_of_the_rate_per_s": {"ωB97M-V": -24.3, "PBE0-D3(BJ)": -22.6, "r²SCAN-D4": -22.6, "ωB97M(2)": -23.3}, "spread_across_methods_in_powers_of_ten": 1.7, "in_ωB97M-V": {"set_by": "the products' parting", "ΔH_kJ_per_mol": 499, "log10_of_the_prefactor_of_exp(−ΔH/RT)_per_s": 21.2}}, "400 °C": {"log10_of_the_rate_per_s": {"ωB97M-V": -17.4, "PBE0-D3(BJ)": -16.0, "r²SCAN-D4": -16.0, "ωB97M(2)": -16.6}, "spread_across_methods_in_powers_of_ten": 1.4, "in_ωB97M-V": {"set_by": "the products' parting", "ΔH_kJ_per_mol": 498, "log10_of_the_prefactor_of_exp(−ΔH/RT)_per_s": 21.2}}}, "species": [{"species": "Sr(thd)2", "name": "bis(2,2,6,6-tetramethyl-3,5-heptanedionato)strontium", "formula": "C22H38O4Sr", "spin": "singlet", "starts_relaxed": {"by the learned potential": 72, "by DFT, until clearly higher": 3}, "in_PBE0-D3(BJ)": {"bonds_to_the_centre": [{"ligand": "thd", "count": 2, "binds": "by 2 of its 2 possible donor atoms", "distances_Å": {"Sr–O": [2.367, 2.369]}, "sum_of_those_bonds'_orders": 0.28, "ligand's_intrinsic_charge_e": -0.92}], "angles_degrees": {"O–Sr–O": [74, 130]}, "centre's_charge_e": {"intrinsic": 1.85, "Bader": 1.71}, "dipole_moment_D": 0.01, "highest_filled_level_eV": -6.31, "orbital_gap_eV": 5.24, "zero_point_energy_kJ_per_mol": 1477.6, "entropy_at_298_K_J_per_mol_K": 845, "strongest_harmonic_infrared_bands_[cm⁻¹,km/mol]": [[1474, 415], [1492, 1028], [1560, 901], [1635, 1337], [3118, 344]], "atoms_Å": "Sr 0.000 0.000 0.000; C -2.995 -1.991 -4.742; C -2.775 -2.027 -3.236; C -4.070 -1.619 -2.529; C -2.397 -3.451 -2.819; C -1.665 -1.093 -2.735; O -1.470 -1.111 -1.489; C -0.952 -0.296 -3.646; C 0.081 0.600 -3.328; C 0.769 1.405 -4.438; C 0.584 2.888 -4.108; C 0.232 1.134 -5.837; C 2.260 1.059 -4.397; O 0.515 0.814 -2.163; H -3.798 -2.683 -5.006; H -3.290 -0.997 -5.086; H -2.103 -2.296 -5.291; H -4.369 -0.607 -2.814; H -3.944 -1.649 -1.447; H -4.877 -2.301 -2.806; H -1.478 -3.773 -3.315; H -2.245 -3.508 -1.741; H -3.193 -4.145 -3.097; H -1.223 -0.380 -4.682; H -0.472 3.167 -4.137; H 0.972 3.113 -3.115; H 1.116 3.502 -4.838; H -0.826 1.387 -5.922; H 0.362 0.090 -6.127; H 0.778 1.747 -6.558; H 2.803 1.661 -5.129; H 2.424 0.006 -4.636; H 2.674 1.256 -3.408; C -2.200 1.871 4.149; C -0.698 2.166 4.134; C -0.462 3.566 3.560; C -0.166 2.116 5.560; C -0.043 1.161 3.178; O -0.475 1.190 1.992; C 0.958 0.295 3.644; C 1.638 -0.669 2.884; C 2.714 -1.546 3.537; C 2.283 -3.005 3.363; C 2.940 -1.266 5.017; C 4.021 -1.310 2.776; O 1.437 -0.891 1.658; H -2.611 1.914 3.141; H -2.719 2.607 4.769; H -2.401 0.880 4.562; H 0.603 3.808 3.545; H -0.970 4.312 4.176; H -0.846 3.633 2.543; H -0.332 1.141 6.022; H -0.686 2.861 6.167; H 0.901 2.342 5.604; H 1.229 0.378 4.681; H 1.354 -3.206 3.903; H 2.126 -3.237 2.310; H 3.054 -3.671 3.757; H 3.718 -1.933 5.396; H 3.272 -0.240 5.190; H 2.039 -1.442 5.606; H 3.891 -1.516 1.714; H 4.359 -0.277 2.889; H 4.803 -1.965 3.166"}}, {"species": "Sr(thd)", "name": "(2,2,6,6-tetramethyl-3,5-heptanedionato)strontium", "formula": "C11H19O2Sr", "spin": "doublet", "⟨S²⟩_in_ωB97M-V": 0.75, "starts_relaxed": {"by the learned potential": 36, "by DFT, until clearly higher": 2}, "in_PBE0-D3(BJ)": {"bonds_to_the_centre": [{"ligand": "thd", "count": 1, "binds": "by 2 of its 2 possible donor atoms", "distances_Å": {"Sr–O": [2.315, 2.315]}, "sum_of_those_bonds'_orders": 0.29, "ligand's_intrinsic_charge_e": -0.96}], "angles_degrees": {"O–Sr–O": [74]}, "centre's_charge_e": {"intrinsic": 0.96, "Bader": 0.86}, "centre's_intrinsic_spin_population": 0.95, "dipole_moment_D": 2.01, "highest_filled_level_eV": -3.3, "orbital_gap_eV": 2.0, "zero_point_energy_kJ_per_mol": 739.1, "entropy_at_298_K_J_per_mol_K": 543, "strongest_harmonic_infrared_bands_[cm⁻¹,km/mol]": [[1456, 251], [1562, 481], [1635, 656], [3046, 144], [3120, 151]], "atoms_Å": "Sr 0.000 0.000 0.000; C -2.288 3.131 -3.165; C -2.101 3.769 -1.786; C -3.288 4.675 -1.488; C -0.817 4.603 -1.783; C -1.912 2.633 -0.777; O -0.931 1.867 -1.004; C -2.789 2.490 0.307; C -2.706 1.490 1.285; C -3.723 1.432 2.428; C -4.777 2.531 2.378; C -4.414 0.068 2.359; C -2.944 1.542 3.741; O -1.820 0.587 1.306; H -1.445 2.486 -3.410; H -3.202 2.533 -3.200; H -2.365 3.910 -3.927; H -3.188 5.170 -0.520; H -4.231 4.126 -1.501; H -3.348 5.453 -2.252; H -0.885 5.392 -2.536; H -0.659 5.077 -0.811; H 0.049 3.981 -2.007; H -3.588 3.203 0.395; H -4.332 3.525 2.446; H -5.374 2.480 1.466; H -5.457 2.416 3.225; H -4.984 -0.037 1.433; H -3.683 -0.738 2.406; H -5.107 -0.040 3.197; H -3.628 1.443 4.588; H -2.444 2.510 3.821; H -2.190 0.758 3.809"}}, {"species": "thd", "name": "the neutral radical of the 2,2,6,6-tetramethyl-3,5-heptanedionato ligand", "formula": "C11H19O2", "smiles": "CC(C)(C)C(=O)C=C([O])C(C)(C)C", "spin": "doublet", "⟨S²⟩_in_ωB97M-V": 0.768}], "run_times": ["search over shapes, conformers and spins, with the learned potential OrbMol-v2, 3 runs (32 to 65 atoms): 176 to 1,394 s each on 4 vCPUs (AMD EPYC).", "PBE0-D3(BJ) relaxations and vibrations, in the DFT code (65 atoms): 93 s on one H200.", "single points in four functionals, with PBE0's charges and bond orders, in the DFT code (65 atoms): 39 s on one H200.", "PBE0-D3(BJ) relaxations and vibrations, in the DFT code, 2 runs (32 to 33 atoms): 229 to 1,021 s each on 16 vCPUs (AMD EPYC).", "single points in four functionals, with PBE0's charges and bond orders, in the DFT code, 2 runs (32 to 33 atoms): 104 to 764 s each on 16 vCPUs (AMD EPYC).", "PBE0 single points without and with spin–orbit coupling, in the DFT code (65 atoms): 56 s on 32 vCPUs (AMD EPYC).", "PBE0 single points without and with spin–orbit coupling, in the DFT code (33 atoms): 318 s on 16 vCPUs (AMD EPYC).", "PBE0 single points without and with spin–orbit coupling, in the DFT code (32 atoms): 446 s on 8 vCPUs (AMD EPYC).", "PBE0-D3(BJ) single points of the two unrelaxed fragments, in the DFT code (33 atoms): 74 s on 16 vCPUs (AMD EPYC)."]}